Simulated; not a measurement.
{"formula": "K2FeNpO6", "space_group": "Fm-3m", "property": "effective masses", "method": {"name": "r²SCAN+U without spin–orbit coupling or phonons, as the bare bands' conductivity masses, averaged over each edge's carriers at 300 K", "program": "The DFT code and BoltzTraP2 26.3.1", "known_error": "We have no test on magnets or on bands as narrow as its electrons', whose masses depend strongly on the functional and the U, and whose real carriers often hop as small polarons."}, "notes": ["The distance to the next band is the least at one k-point, among the states within 0.1 eV of the edge.", "The masses are averaged over magnetic domains.", "The moments are held in their order, which a real crystal may have lost at 300 K. Another order, even of nearly the same energy, can halve or double a heavy mass.", "Values are capped at 50 mₑ. A heavier mass is only rough, and the interpolation's noise can make it far too light.", "These masses can depend strongly on the U, and with the same U two codes differed by a quarter in one of our tests. Real carriers in such a crystal may hop as small polarons, which are left out.", "In reality an actinide's 5f bands are much changed by spin–orbit coupling and by correlation, which are left out, so the figures for any edge that is made of them are only a rough guide.", "The remaining notes are on the crystal's structure and ground state.", "In our tests on oxides, the gap in r²SCAN with a U missed measured ones by 0.5 eV on average, and was about as often too wide as too narrow.", "With spin–orbit coupling a gap in r²SCAN+U is usually too narrow, so it needn't be nearer the real one than the gap without.", "r²SCAN+U can choose the wrong magnetic order, or give one to a crystal that really has none."], "caution": "Some of these results are doubtful; see the notes after them.", "values": {"electron_mass_mₑ": "over 50", "electron_density_of_states_mass_mₑ": 40, "effective_density_of_conduction_states_at_300_K_per_cm3": 6.4e+21, "distance_to_the_next_conduction_band_of_its_spin_eV": 0.09, "hole_mass_mₑ": 2.1, "hole_density_of_states_mass_mₑ": 6.7, "effective_density_of_valence_states_at_300_K_per_cm3": 4.4e+20, "distance_to_the_next_valence_band_of_its_spin_eV": 0.0}, "structure": {"cell": {"a": 8.105}, "sites": [["K", "8c", 0.25, 0.25, 0.25], ["Fe", "4a", 0, 0, 0], ["Np", "4b", 0.5, 0.5, 0.5], ["O", "24e", 0.2508, 0, 0]], "relaxed_in": "r²SCAN+U (U = 2.5 eV on Fe)", "starting_structure": "a calculated one from the Alexandria database"}, "ground_state": {"method": "r²SCAN+U", "program": "dft", "energy_above_hull_meV_per_atom": 44, "magnetic_order": "antiferromagnetic"}, "notes_on_the_results": {"notes": ["Electrons: 4600 mₑ in all directions. Their density-of-states mass, with all bands and valleys, is 40.1 mₑ. At the edge's own wavevector, the next band of its spin lies 0.09 eV higher. Among the states within 0.1 eV of the edge, that vertical distance is no smaller.", "The gap of these bands, 0.80 eV, is well under HSE06's, 2.43, but HSE06 can overstate the gaps of such compounds, so either may be the nearer.", "The magnetic cell is twice as large as the crystal's primitive cell. That folds the bands, so the next band can be the same one, brought from another wavevector."]}, "run_times": {"this_property": ["r²SCAN+U single point with band energies, 6 runs (20 atoms, 216 k-points, spin-polarised): from 22 s (bands at 30 k-points) to 94 s (bands at 320 k-points) on 16 vCPUs, summing to 5.1 min.", "BoltzTraP2, band interpolation and Boltzmann transport (20 atoms, 14 bands, 505 irreducible k-points): 23 s on 4 vCPUs (AMD EPYC).", "Together these used 84 vCPU-minutes."]}}